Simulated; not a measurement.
{"formula": "Pb2B2O5", "space_group": "P1", "property": "effective masses", "method": {"name": "r²SCAN without spin–orbit coupling or phonons, as the bare bands' conductivity masses, averaged over each edge's carriers at 300 K", "program": "The DFT code and BoltzTraP2 26.3.1", "known_error": "We have no test on bands as narrow as its holes', whose masses depend strongly on the functional, and whose real carriers often hop as small polarons, while in our tests the electrons' masses of 12 semiconductors were 8% off HSE06's."}, "notes": ["A carrier's mass is the harmonic mean over directions.", "The distance to the next band is the least at one k-point, among the states within 0.1 eV of the edge.", "Spin–orbit coupling on its heavy atoms can change the masses markedly.", "Coordinates of k are in the reciprocal axes of the conventional cell.", "The remaining notes are on the crystal's structure and ground state.", "The gap in r²SCAN is typically 20 to 30% too narrow, by our tests.", "With spin–orbit coupling a gap in r²SCAN is usually too narrow, so it needn't be nearer the real one than the gap without."], "structure": {"cell": {"a": 6.999, "b": 7.243, "c": 7.843, "alpha": 76.39, "beta": 76.63, "gamma": 73.66}, "sites": [["Pb", "1a", 0, 0, 0], ["Pb", "1a", 0.0168, 0.0841, 0.4871], ["Pb", "1a", 0.1926, 0.5564, 0.328], ["Pb", "1a", 0.566, 0.9541, 0.8559], ["Pb", "1a", 0.6642, 0.4707, 0.6621], ["Pb", "1a", 0.7514, 0.4872, 0.1711], ["B", "1a", 0.0431, 0.6396, 0.7983], ["B", "1a", 0.1895, 0.3099, 0.6991], ["B", "1a", 0.2023, 0.3453, 0.0069], ["B", "1a", 0.4906, 0.8596, 0.3942], ["B", "1a", 0.5234, 0.1634, 0.1583], ["B", "1a", 0.53, 0.1572, 0.4825], ["O", "1a", 0.0334, 0.2586, 0.0983], ["O", "1a", 0.0455, 0.1889, 0.7305], ["O", "1a", 0.0782, 0.5215, 0.6735], ["O", "1a", 0.117, 0.562, 0.9557], ["O", "1a", 0.305, 0.266, 0.8427], ["O", "1a", 0.3255, 0.2877, 0.5236], ["O", "1a", 0.3445, 0.3235, 0.1262], ["O", "1a", 0.4699, 0.9702, 0.2272], ["O", "1a", 0.4866, 0.6675, 0.4335], ["O", "1a", 0.5153, 0.9504, 0.5223], ["O", "1a", 0.614, 0.2102, 0.2933], ["O", "1a", 0.6627, 0.1712, 0.5965], ["O", "1a", 0.6709, 0.1463, 0.9938], ["O", "1a", 0.9023, 0.4318, 0.407], ["O", "1a", 0.9314, 0.8271, 0.7695]], "relaxed_in": "r²SCAN", "starting_structure": "a calculated one from the Materials Project"}, "values": {"electron_mass_mₑ": 1.2, "electron_masses_by_direction_mₑ": {"at 21° from the normal to the ac plane": 0.74, "at 5° from the normal to the ab plane": 1.2, "at 15° from a": 3.1}, "electron_density_of_states_mass_mₑ": 1.4, "effective_density_of_conduction_states_at_300_K_per_cm3": 3.9e+19, "conduction_bottom_at": "zone-boundary point k = (0, 0.5, 0)", "distance_to_the_next_conduction_band_eV": 0.95, "hole_mass_mₑ": 5.0, "hole_masses_by_direction_mₑ": {"at 21° from [1−10]": 3.2, "at 17° from c": 4.7, "at 25° from [11−1]": 14}, "hole_density_of_states_mass_mₑ": 5.1, "effective_density_of_valence_states_at_300_K_per_cm3": 2.9e+20, "valence_top_at": "zone-boundary point k = (0.5, 0.5, 0.5)", "distance_to_the_next_valence_band_eV": 0.13}, "ground_state": {"method": "r²SCAN", "program": "dft", "energy_above_hull_meV_per_atom": 0, "magnetic_order": "none"}, "run_times": {"this_property": ["r²SCAN single point with band energies, 5 runs (27 atoms, 36 k-points): from 28 s (bands at 85 k-points) to 1.8 min (bands at 320 k-points) on 16 vCPUs (AMD EPYC), summing to 5.1 min.", "BoltzTraP2, band interpolation and Boltzmann transport (27 atoms, 4 bands, 603 irreducible k-points): 7 s on 4 vCPUs (Intel Xeon).", "Together these used 82 vCPU-minutes."]}}